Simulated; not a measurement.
{"formula": "BaTi2Nb2O6", "space_group": "P4/mmm", "property": "electric field gradients and quadrupole couplings", "method": {"name": "r²SCAN+U (U = 1.4 eV on Ti)", "program": "dft", "known_error": "In our tests on 74 crystals, none a known magnet or with a U, 83 quadrupole couplings lay typically 10% from the measured ones, but small ones can be far off, and in four salts with nearly degenerate d orbitals Fe's Mössbauer splittings were mostly 1.6 to 3 times too large."}, "notes": ["The gradients are for atoms at rest. Vzz is the tensor's principal value of largest size. A coupling is the size of eQVzz/h, for the isotope's tabulated quadrupole moment Q (Stone, IAEA, INDC(NDS)-0833, 2021). A site's number counts its element's sites in the structure's order."], "caution": "Some of these results are doubtful; see the notes after them.", "values": {"sites": {"Ba": {"Vzz_1e21_V_per_m2": -2.02, "asymmetry": 0.0, "isotope": "137Ba", "quadrupole_coupling_size_MHz": 11.5, "highest_NQR_line_MHz": 5.77}, "Ti": {"Vzz_1e21_V_per_m2": -4.89, "asymmetry": 0.0, "isotope": "49Ti", "quadrupole_coupling_size_MHz": 29.2, "highest_NQR_line_MHz": 6.26}, "Nb": {"Vzz_1e21_V_per_m2": -4.84, "asymmetry": 0.22, "Vzz_axis": "at right angles to c", "isotope": "93Nb", "quadrupole_coupling_size_MHz": 37.4, "highest_NQR_line_MHz": 6.22}, "O1": {"Vzz_1e21_V_per_m2": -1.52, "asymmetry": 0.0, "isotope": "17O", "quadrupole_coupling_size_MHz": 0.938, "highest_NQR_line_MHz": 0.281}, "O2": {"Vzz_1e21_V_per_m2": 2.41, "asymmetry": 0.0, "isotope": "17O", "quadrupole_coupling_size_MHz": 1.49, "highest_NQR_line_MHz": 0.447}, "O3": {"Vzz_1e21_V_per_m2": -2.32, "asymmetry": 0.6, "isotope": "17O", "quadrupole_coupling_size_MHz": 1.43, "highest_NQR_line_MHz": 0.406}}}, "structure": {"cell": {"a": 4.105, "c": 8.212}, "sites": [["Ba", "1a", 0, 0, 0], ["Ti", "2h", 0.5, 0.5, 0.2389], ["Nb", "2e", 0, 0.5, 0.5], ["O", "1b", 0, 0, 0.5], ["O", "1c", 0.5, 0.5, 0], ["O", "4i", 0, 0.5, 0.2439]], "relaxed_in": "r²SCAN+U (U = 1.4 eV on Ti)", "starting_structure": "a calculated one, made by putting other elements into a structure from the Materials Project or the Crystallography Open Database and relaxing it with the learned potential PET-OMat"}, "ground_state": {"method": "r²SCAN+U", "program": "dft", "energy_above_hull_meV_per_atom": 41, "magnetic_order": "none"}, "notes_on_the_results": {"notes": ["By Löwdin's projections, Nb's d orbitals hold 3.91 electrons, and dxy + dx²−y² − (dxz + dyz)/2 − dz² is −0.86, with z along the axis of Vzz. These counts move charge from anions to cations, so they compare only between sites with like neighbours, and to about 0.03 electron. A positive imbalance makes Vzz more positive, but uneven p orbitals, which aren't counted, often outweigh it.", "At Ba, Ti, O1, O2 and O3, a coarser mesh of k-points may change the gradient by up to a quarter, or by 0.04 × 10²¹ V/m² where it is small.", "The remaining notes are on the crystal's structure and ground state.", "The crystal comes out as a metal with its U, which suits insulators: a U favours moments, and an order of charges or orbitals that would open a gap can be missed."]}, "run_times": {"this_property": ["r²SCAN+U single point with electric field gradients (11 atoms, 1,352 k-points): 22 s on 16 vCPUs (Intel Xeon).", "r²SCAN+U single point with electric field gradients (11 atoms, 648 k-points): 31 s on 4 vCPUs (Intel Xeon).", "r²SCAN+U single point (11 atoms, 648 k-points): 27 s on 4 vCPUs (Intel Xeon).", "Together these used 9.7 vCPU-minutes."]}}